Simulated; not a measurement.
{"step": "TaF5* → TaF4* + F*", "covered_by": "C2H5*, 7 in the cell, or 5.0 a nm²", "face": "Al₃Ta(110)", "about": "Part of a network of reactions for the thermal atomic layer deposition of Al3Ta on itself. The slab was cut from the crystal at rev-vdW-DF2's lattice (a = 3.846, c = 8.550 Å), and is 8.1 Å thick, with its lowest 57% of atoms held and Al outermost. In rev-vdW-DF2 it had the lowest surface energy of 23 endings of 9 low-index faces that aren't polar, each in its smallest cell, at chemical potentials midway between those of the film's equilibria with its two neighbouring solids. In rev-vdW-DF2's tests of this slab with Cl, CO and an adatom, a finer k-mesh than the energies' moved an energy of adsorption by up to 0.01 eV (0.7%), a wider cell (where the site was the same) by 0.01 eV (0.6%), and more held layers by 0.04 eV (2.3%), where the percentages are of those energies' mean size.", "method": "Plane-wave PAW DFT in our DFT code. rev-vdW-DF2 made the structures and vibrations, from starts that learned potentials proposed, and r²SCAN+rVV10, optB88-vdW and RPBE are single points on those structures. optB88-vdW is close kin to rev-vdW-DF2, so their agreement shows little. RPBE has no dispersion, so it binds large fragments too weakly, to the slab and to each other. A star marks what is adsorbed. Energies are electronic, with no zero-point energy unless they say so. PET-MAD ran with D3 dispersion. The slab is Al66Ta18, with its lowest 48 atoms held, in a cell of 1.40 nm² by 27.5 Å, with a dipole correction. Its k-mesh is 2×2 shifted for structures and 3×3 for energies, which are extrapolated from a Gaussian smearing of 0.2 eV. Each energy had a search for lower electronic states. rev-vdW-DF2's also tested for a magnet, and the other methods have spin only where it found one. In a bond or a structure the slab's atoms are marked (s) and the layer's (l), and z is from the slab's highest atom under the layer alone. Atoms count as bonded within 1.22 times the sum of their covalent radii plus 0.1 Å, and hollows of different stacking aren't told apart. Wavenumbers are with the slab held still, so by the reduced mass the stretch of a bond to one of its atoms is too low, by up to about half where that atom is much the lighter. The layer is held still too, so the stretch of a heavy atom's bond to one of its light atoms can be several times too low. The layer's copies are spectators, and whatever the equation names is added to them. Every structure has that same count, which stay whole on the slab but are arranged anew, and its energy is taken against the layer alone, as its own search arranged it, which needn't be the lowest way. What is added can squeeze the spectators into the rest of a small cell, which can cost more than on a wide face at this coverage. Only a metal atom that is added, bare or in a complex, may bond to spectators, and not if one of its ligands is their like. Any other bond to one counts as another species, and so as another step. Whether such a layer would form, or last at a process's temperature, isn't tested here. Each reactant and product is at its lowest found, in a cell of its own with the whole layer. But TaF5* was sought by landing the free molecule, so a lower form may lie behind a barrier. A path may pass through such a form, and the values still count from the given one.", "the_layer_alone_in_rev-vdW-DF2": {"copies_by_their_bonds": {"C to 1 Al": 7}}, "search": "The learned potential PET-MAD began 18 scans and 40 guesses with the bonds half made, tried tops in 64 further arrangements of the spectators, and refined the lowest. DFT tried 2 of its lowest paths, and a lower one may exist. Moves between sites, of the spectators too, are taken to be faster than the step.", "known_errors": ["Against 15 barriers of small molecules on Ru, Rh, Ir and NiAl, derived from measurements (three are those of functionals that match molecular beams, one of them RPBE), the mean absolute error was 0.41 eV (46% of the mean size) in rev-vdW-DF2, 0.50 (55%) in r²SCAN+rVV10, 0.35 (39%) in optB88-vdW and 0.16 (18%) in RPBE. On average rev-vdW-DF2 put the 7 from the gas 0.56 eV (77%) too low, the 5 splittings on the surface 0.29 eV (31%) too low and the 3 recombinations 0.28 eV (22%) too high. In rev-vdW-DF2, 29 differences between them of over 0.2 eV (0.87 on average) were 58% off, and 86% had the right sign. So rev-vdW-DF2 missed our pass mark (0.2 eV and 25%, with differences under 50% off and 85% right in sign). RPBE met it. Trends between faces are barely tested. No measured case had a halogen, a precursor or a large ligand, or was on Mo or a silicide.", "In all 26 whole reactions that were checked against tabulated enthalpies (of metal halides, carbonyls and RuO₄), all four methods put the way from the gaseous precursor to the film too far uphill, by a mean 1.6 to 1.9 eV a molecule (47% to 57% of the mean size). Their spread doesn't show this error, and how it's shared among the steps is unknown.", "That check is of clean faces. Among spectators only two values were checked, water's binding among O on Ru and CO's barrier to burning among O on Rh (with 0.44 of a layer, against the measured 0.5), and the mean absolute error was 0.18 eV (20% of the mean size) in rev-vdW-DF2, 0.33 (37%) in r²SCAN+rVV10, 0.18 (21%) in optB88-vdW and 0.27 (30%) in RPBE. These are too few for a pass.", "A lower arrangement may exist. A fragment that is no step's reactant has seldom had such a start.", "Of 161 random states and tops on covered faces, a search twice as long from another seed found one lower by over 0.1 eV for 29 (18%), by 1.12 eV at most, and only a higher one for 25. It found one for 1 of the 2 that had none.", "In 14 random cases with no spin in the narrower cells, VASP's r²SCAN+rVV10 gave the saddles' heights over their two ends within 0.008 eV of this program's on average (1.0% of their mean size), and 0.04 eV at worst."], "outcome": "The top is a saddle that was converged on DFT's forces, with a negative curvature along its mode. DFT relaxations from its two sides gave the structures before and after it. Those could stop at 0.05 eV/Å, so either may be a shelf and no true minimum.", "top_above_the_reactants_eV": {"covered": {"rev-vdW-DF2": 0.16, "r²SCAN+rVV10": 0.19, "optB88-vdW": 0.15, "RPBE": 0.18, "range": "0.04 eV, 24% of their mean size (0.04 eV without RPBE)"}, "clean": {"rev-vdW-DF2": 0.11, "r²SCAN+rVV10": 0.14, "optB88-vdW": 0.12, "RPBE": 0.07}}, "top_above_the_free_molecule_eV": {"covered": {"rev-vdW-DF2": -0.53, "r²SCAN+rVV10": -1.02, "optB88-vdW": -0.68, "RPBE": 1.42, "range": "2.44 eV, 267% of their mean size (0.49 eV without RPBE)", "signs": "differ, but only by RPBE's"}, "clean": {"rev-vdW-DF2": -2.1, "r²SCAN+rVV10": -2.43, "optB88-vdW": -2.22, "RPBE": -0.81}}, "rise_of_the_top_from_the_clean_face_eV": {"rev-vdW-DF2": 1.57, "r²SCAN+rVV10": 1.41, "optB88-vdW": 1.55, "RPBE": 2.23, "range": "0.82 eV, 49% of their mean size (0.16 eV without RPBE)", "signs": "agree"}, "entrance": {"about": "A rough estimate of what it costs to get through the layer. PET-MAD pressed the molecule through the layer onto the slab and lifted it off in several ways, and DFT relaxed only the highest point of the lowest one or two, with the height of its centre held and springs that keep its bonds from stretching far, which can raise it. A point whose layer then moved by over 0.8 Å is passed over, so the easiest way in may be lower. It lay 1.9 Å from the slab. That is no saddle, it includes any rearranging of the layer, and the factor has no entropy. In rev-vdW-DF2 it takes 0.6 eV/Å to hold it there, so it's on a steep slope, and the top lies elsewhere. The layer moved by up to 0.4 Å in that relaxation, so a point further in may lie higher.", "above_the_free_molecule_eV": {"r²SCAN+rVV10": 0.35, "optB88-vdW": 0.6, "RPBE": 2.57, "signs": "agree"}, "°C": [200, 300, 400], "log10_Boltzmann_factor": {"rev-vdW-DF2": [-7.9, -6.5, -5.5], "r²SCAN+rVV10": [-3.8, -3.1, -2.6], "optB88-vdW": [-6.4, -5.3, -4.5], "RPBE": [-27.3, -22.6, -19.2], "range": [23.5, 19.5, 16.6], "range_without_RPBE": [4.1, 3.4, 2.9]}}, "rates": {"about": "By transition-state theory, at kT/h over the highest in free energy of the top and the two sides, with no tunnelling, diffusion or count of equivalent paths. Where two fragments meet, a constant is per site, and is to be multiplied by both coverages. The adsorbate's atoms vibrate harmonically on a rigid slab, with imaginary modes and those under 50 cm⁻¹ raised to that, which understates the entropy of what is loosely bound. They leave out the layer's own vibrations and the entropy of its arrangements. The products apart have no energy here, so no rise to them is counted.", "°C": [200, 300, 400], "forward": {"rev-vdW-DF2_zero_point_change_to_the_top_eV": -0.01, "rev-vdW-DF2_prefactor_over_the_top_at_300_°C_per_s": "2.7e+12", "log10_rate_constant_per_s": {"rev-vdW-DF2": [10.8, 11.1, 11.3], "r²SCAN+rVV10": [10.4, 10.8, 11.0], "optB88-vdW": [10.8, 11.1, 11.3], "RPBE": [10.5, 10.9, 11.1], "range": [0.4, 0.3, 0.3], "range_without_RPBE": [0.4, 0.3, 0.3]}}, "from_the_gas": {"about": "Of an ideal gas that is trapped at every collision, and then either leaves or takes this step, on 15 sites a nm². It assumes a free way to where the path begins, which may be a ready hole in the layer, so the real chance may be orders of magnitude lower, as by the entrance's factor.", "collisions_per_site_and_s_at_10_Pa": [4900.0, 4400.0, 4100.0], "log10_chance_per_collision_if_the_way_in_is_free": {"rev-vdW-DF2": [-0.7, -1.4, -1.9], "r²SCAN+rVV10": [0.0, 0.0, 0.0], "optB88-vdW": [0.0, -0.4, -0.9], "RPBE": [-21.3, -18.5, -16.5], "range": [21.3, 18.5, 16.5], "range_without_RPBE": [0.7, 1.4, 1.9]}}}, "in_rev-vdW-DF2": {"apart": {"TaF5*": "Ta to 4 Al and 1 Ta; F to 1 Al (×4)"}, "along_the_path": {"before": {"eV_against_the_top_on_the_structures_mesh": -0.06, "parting_Ta1–F4_Å": 2.19, "bonded": "Ta to 4 Al and 1 Ta; F to 1 Al (×4)"}, "top": {"eV_against_the_top_on_the_structures_mesh": 0.0, "parting_Ta1–F4_Å": 2.59, "bonded": "Ta to 4 Al and 1 Ta; F to 1 Al (×4)"}, "after": {"eV_against_the_top_on_the_structures_mesh": -0.22, "parting_Ta1–F4_Å": 3.14, "bonded": "Ta to 4 Al and 1 Ta; F to 1 Al (×3); F to 2 Al"}}, "at_the_top": {"bonds_to_the_slab_Å": {"Ta1–Ta(s)": [2.69], "Ta1–Al(s)": [3.0, 3.02, 3.03, 3.12], "F3–Al(s)": [1.95], "F4–Al(s)": [1.75], "F5–Al(s)": [2.03], "F6–Al(s)": [1.82]}, "own_bonds_Å": {"Ta1–F2": 1.88, "Ta1–F3": 2.01, "Ta1–F4": 2.59, "Ta1–F5": 1.98, "Ta1–F6": 2.14}, "bader_charge_e": -2.22, "bader_charges_e": {"Ta1": 1.77, "F2": -0.65, "F3": -0.81, "F4": -0.89, "F5": -0.79, "F6": -0.85}, "work_function_eV": {"the_layer_alone": 4.51, "with_it": 4.66}, "wavenumbers_cm-1": "65i 80 89 104 111 155 176 192 254 264 295 324 366 415 486 494 526 633", "to_the_nearest_spectators_Å": ["F2–H(l) 2.03", "F3–H(l) 2.28", "F2–H(l) 2.31"], "structure_Å": "Ta1 0.00 0.00 1.18; F2 -1.56 -0.37 2.16; F3 1.44 1.39 1.44; F4 -0.69 -2.50 1.26; F5 1.42 -1.32 1.56; F6 -0.93 1.91 1.44; Ta(s) 0.01 -0.06 -1.52; Al(s) 1.45 -2.23 -0.26; Al(s) -1.35 2.24 -0.31; Al(s) -1.39 -2.34 -0.34; Al(s) 1.48 2.14 -0.35; H(l) -3.33 0.54 1.75; H(l) 2.89 1.26 3.20; H(l) -2.47 -2.23 3.19"}}, "notes": ["In RPBE the reactant lies above the free molecule at this structure, so barriers and rates from that state mean little there."], "run_times": ["a search for a fragment's layers with the learned potential PET-MAD (210 atoms): 9,324 s on 16 vCPUs (AMD EPYC).", "anneals by molecular dynamics, and relaxations with a learned potential, and not DFT (133 atoms): 137 s on one shared H100.", "relaxations with a learned potential, and not DFT (133 atoms): 3 s on one shared H100.", "rev-vdW-DF2 relaxation of a slab in our DFT code, 5 runs (133 atoms): 172 to 343 s each on 16 vCPUs (AMD EPYC).", "rev-vdW-DF2 single point on a slab in our DFT code, with a search for lower electronic states, 3 runs (133 to 139 atoms): 45 to 488 s each on 16 vCPUs (AMD EPYC, Intel Xeon).", "a search for a fragment's poses with the learned potential PET-MAD (90 atoms): 678 s on 16 vCPUs (AMD EPYC).", "a search for a step's saddles with the learned potential PET-MAD, 2 runs (90 to 139 atoms): 815 to 1,634 s each on 16 vCPUs (Intel Xeon).", "a search for a fragment's poses among spectators with the learned potential PET-MAD (139 atoms): 1,514 s on 16 vCPUs (AMD EPYC).", "rev-vdW-DF2 search for a saddle and its ends in our DFT code, with the learned potential PET-MAD choosing the steps (139 atoms): 847 s on 16 vCPUs (AMD EPYC).", "r²SCAN+rVV10 single point on a slab in our DFT code, with a search for lower electronic states, 2 runs (133 to 139 atoms): 201 to 350 s each on 16 vCPUs (AMD EPYC, Intel Xeon).", "optB88-vdW single point on a slab in our DFT code, with a search for lower electronic states, 2 runs (133 to 139 atoms): 94 to 110 s each on 16 vCPUs (AMD EPYC, Intel Xeon).", "RPBE single point on a slab in our DFT code, with a search for lower electronic states, 2 runs (133 to 139 atoms): 45 to 65 s each on 16 vCPUs (AMD EPYC).", "rev-vdW-DF2 force constants of an adsorbate by finite differences in our DFT code (139 atoms): 940 s on 16 vCPUs (Intel Xeon)."]}